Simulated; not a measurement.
{"formula": "PtTi3S8", "space_group": "R-3m", "property": "Seebeck coefficient against doping and temperature", "of": {"carriers": "electrons"}, "method": {"name": "Boltzmann equation at a constant relaxation time, on r²SCAN's bands with spin–orbit coupling and without rVV10", "program": "The DFT code and BoltzTraP2 26.3.1", "known_error": "In our tests on 18 doped crystals with gaps under 1 eV in r²SCAN, it missed 76 measured coefficients by 24 μV/K in the median, and nine in ten by under 100."}, "notes": ["BoltzTraP2 interpolated the bands from 275 k-points that symmetry leaves distinct, and misses further points near the edges by about 3 meV.", "The undoped values hang on the gap, and the coefficient above all on the assumption that electrons and holes have the same relaxation time. At 300 K they hold only for a perfect crystal, since a real one's defects can outnumber so few carriers.", "Each mass is that of one parabolic band with as many electrons and the same conductivity or Seebeck coefficient. Those are of the electrons alone, and count the undoped crystal's own among them.", "The values without an axis are for grains of all orientations side by side.", "While one sign of carrier conducts, the coefficient depends on how the relaxation time changes with energy, and not on its length. The second set of values has scattering in proportion to the density of states, which in doped crystals missed measurements by more, nearly always falling short, and sometimes had the wrong sign.", "Doping only moves the Fermi level in the static crystal's bands, which is crude at 10²¹ per cm³. Phonon drag and polarons are left out, and whether the crystal can be so doped or so heated isn't calculated."], "caution": "Some of these results are doubtful; see the notes after them.", "structure": {"cell": {"a": 6.796, "c": 17.798}, "sites": [["Pt", "3a", 0, 0, 0], ["Ti", "9e", 0.5, 0, 0], ["S", "6c", 0, 0, 0.2546], ["S", "18h", 0.1652, 0.8348, 0.0799]], "relaxed_in": "r²SCAN+rVV10", "starting_structure": "a calculated one from the Alexandria database"}, "values": {"net_doping_per_cm3": [1e+18, 1e+19, 1e+20, 1e+21], "seebeck_coefficient_microvolt_per_K": {"300 K": [-466, -291, -142, -91], "600 K": [55, -215, -272, -149], "900 K": [59, 18, -237, -187]}, "seebeck_coefficient_with_scattering_by_density_of_states_microvolt_per_K": {"300 K": [-353, -188, -51, -10], "600 K": [138, -40, -128, -37], "900 K": [121, 107, -52, -69]}, "seebeck_coefficient_by_axis_microvolt_per_K": {"a": {"300 K": [-464, -291, -142, -91], "600 K": [71, -202, -272, -150], "900 K": [70, 30, -232, -188]}, "c": {"300 K": [-483, -298, -150, -92], "600 K": [-286, -385, -278, -139], "900 K": [-174, -209, -303, -168]}}, "conductivity_over_relaxation_time_1e18_per_ohm_m_s": {"300 K": [0.049, 0.47, 3.9, 27], "600 K": [0.46, 0.53, 3.2, 25], "900 K": [2.3, 2.3, 3.3, 23]}, "conductivity_over_relaxation_time_by_axis_1e18_per_ohm_m_s": {"a": {"300 K": [0.068, 0.65, 5.4, 36], "600 K": [0.66, 0.74, 4.3, 34], "900 K": [3.4, 3.3, 4.6, 31]}, "c": {"300 K": [0.011, 0.11, 0.94, 7.2], "600 K": [0.06, 0.11, 0.78, 6.4], "900 K": [0.3, 0.32, 0.71, 5.4]}}, "undoped_seebeck_coefficient_microvolt_per_K": {"300 K": 140, "600 K": 90, "900 K": 64}, "undoped_seebeck_coefficient_with_scattering_by_density_of_states_microvolt_per_K": {"300 K": 234, "600 K": 155, "900 K": 123}, "undoped_seebeck_coefficient_by_axis_microvolt_per_K": {"a": {"300 K": 158, "600 K": 104, "900 K": 74}, "c": {"300 K": -290, "600 K": -260, "900 K": -170}}, "undoped_conductivity_over_relaxation_time_1e18_per_ohm_m_s": {"300 K": 0.011, "600 K": 0.47, "900 K": 2.4}, "undoped_conductivity_over_relaxation_time_by_axis_1e18_per_ohm_m_s": {"a": {"300 K": 0.015, "600 K": 0.68, "900 K": 3.4}, "c": {"300 K": 0.0014, "600 K": 0.058, "900 K": 0.3}}, "undoped_carriers_of_each_sign_per_cm3": {"300 K": 8.2e+16, "600 K": 5.1e+18, "900 K": 3.3e+19}, "fermi_level_above_the_conduction_band_bottom_eV": {"300 K": [-0.07, -0.01, 0.07, 0.21], "600 K": [-0.14, -0.1, 0.02, 0.18], "900 K": [-0.16, -0.15, -0.06, 0.14]}, "conductivity_mass_in_electron_masses": {"300 K": [0.59, 0.6, 0.72, 1.1], "600 K": [0.84, 0.84, 0.9, 1.1], "900 K": [1.1, 1.1, 1.1, 1.2]}, "seebeck_mass_in_electron_masses": {"300 K": [0.91, 0.95, 1.2, 3.2], "600 K": [1.7, 1.7, 2.0, 3.0], "900 K": [2.4, 2.4, 2.5, 2.9]}, "highest_power_factor_over_relaxation_time_1e10_W_per_m_K2_s": {"300 K": 22, "600 K": 55, "900 K": 79}, "doping_at_that_power_factor_per_cm3": {"300 K": 1e+21, "600 K": 1e+21, "900 K": 1e+21}, "seebeck_coefficient_at_that_power_factor_microvolt_per_K": {"300 K": -91, "600 K": -149, "900 K": -187}, "with_a_coefficient_of_at_least_100_microvolt_per_K": {"highest_power_factor_over_relaxation_time_1e10_W_per_m_K2_s": {"300 K": 17}, "doping_at_that_power_factor_per_cm3": {"300 K": 6e+20}, "seebeck_coefficient_at_that_power_factor_microvolt_per_K": {"300 K": -100}}, "gap_of_these_bands_eV": 0.26}, "ground_state": {"method": "r²SCAN+rVV10", "program": "dft", "energy_above_hull_meV_per_atom": 63, "magnetic_order": "none"}, "notes_on_the_results": {"notes": ["The undoped crystal's own electrons and holes change the coefficient by 10 μV/K or more up to 10¹⁸ per cm³ at 300 K, up to 10¹⁹ at 600 K and up to 10²⁰ at 900 K, and the second set's often at heavier doping and lower temperature too. Those values, of which some even have their sign reversed, hang on the gap, and on giving electrons and holes the same relaxation time. r²SCAN usually makes a gap too narrow. HSE06 gives these bands a gap of 0.74 eV.", "The bands have a gap of 0.26 eV, against a gap of 0.32 eV without spin–orbit coupling.", "Within 0.3 eV of their bottom, the conduction bands have minima at Γ (one valley), at Γ (one valley, 0.03 eV higher), at the zone-boundary point k = (0, 0.5, 1) (one valley, 0.19 eV higher), at the zone-boundary point k = (0, 0.5, 1) (2 valleys, 0.19 eV higher) and further off at other points. Here k is in the reciprocal axes of the conventional cell. Valleys with a barrier of under 15 meV between them count as one.", "The highest power factor is sought among the dopings of 10¹⁷ to 10²¹ per cm³ that give the coefficient the carriers' own sign, and leave the Fermi level within 0.5 eV of the gap. At 300, 600 and 900 K it is still rising at one of those limits. At 300 K its coefficient is under 100 μV/K in size, so the carriers' own conduction of heat would leave a poor thermoelectric.", "The remaining notes are on the crystal's structure and ground state.", "The crystal's relaxation began in space group C2/m with 12 atoms in the primitive cell, and ended within 0.03 Å of the higher symmetry of space group R-3m.", "In r²SCAN+rVV10, a gap as narrow as this crystal's is often half the real one, or less."]}, "run_times": {"this_property": ["r²SCAN single point, 2 runs (12 atoms): 10 s (48 k-points) and 17 s (180 k-points) on 4 vCPUs (AMD EPYC).", "r²SCAN single point with band energies (12 atoms, 105 k-points, bands at 150 k-points): 16 s on 16 vCPUs (AMD EPYC).", "r²SCAN single point with band energies (12 atoms, 105 k-points, bands at 5 k-points): 12 s on 4 vCPUs (AMD EPYC).", "r²SCAN+SOC single point with band energies, 3 runs (12 atoms, 72 k-points): from 24 s (bands at 55 k-points) to 41 s (bands at 191 k-points) on 16 vCPUs (Intel Xeon), summing to 90 s.", "BoltzTraP2, band interpolation and Boltzmann transport (12 atoms, 9 bands, 275 irreducible k-points): 6 s on 4 vCPUs (AMD EPYC).", "BoltzTraP2, band interpolation and search for valleys (12 atoms, 9 bands, 275 irreducible k-points): 3 s on 4 vCPUs (AMD EPYC).", "Together these used 31 vCPU-minutes."]}}